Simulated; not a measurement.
{"series": "Zn on the Si site of amorphous SiO₂ in a stack of amorphous SiO₂ on amorphous InGaZnO₄ (model 2), by its depth at interface 2, amorphous InGaZnO₄ over amorphous SiO₂", "what_changes": "its depth, and with it the local bonds and strain, and the potential of any built-in field, which in a glass is an accident of this small cell", "about": "These values are gathered from the members' own records, and the series may have further members that aren't given here. A pair of members is compared in the methods that have both. The methods disagree on it if two put it in opposite orders, each by more than any stated margin, and it's otherwise too close to tell if one is within that margin. Signs are counted likewise. A percentage is null where the mean size is within the margin. Agreement between methods doesn't show that they're right.", "quantities": [{"quantity": "the level 0/−1, in eV over the valence edge of amorphous InGaZnO₄", "methods_and_checks": ["Plane-wave PAW DFT, with waves that fade out about a cutoff of 510 eV and end at 561, the one k-point (¼, ¼, ¼) and 0.01 eV of Gaussian smearing. The meta-GGA r²SCAN and the screened hybrid HSE06 each relaxed all the atoms, at a fixed lattice. Each cell is a periodic stack of 200 to 350 atoms or so, and a charge's images are corrected for in a model of layered dielectrics. Each charge has the lowest form that a search found near that site with the charge kept at the defect. Where a level lies outside the stack's gap, one of its charges is only metastable, and may lie several eV over a form that gives its carrier to the bands. A layer's band edges are calculated apart, in the same functional on a k-mesh, and lined up by the potential at its inner atoms. They are the bulk material's, and lack a thin layer's confinement, though a monolayer's are those of the lone sheet. A crystal's have r²SCAN's shift from spin–orbit coupling, which nothing else has, and a glass's lie in the tails of its bands. Against 10 measured levels of dangling bonds at Si and SiC under SiO₂, HSE06 was 0.58 eV off on average (28% of the gap). That failed our check, as it did no better between like cases than predicting no change. On Si its +1/0 levels were on average 0.31 eV too low (28%), and its 0/−1 levels 0.13 eV too high (12%). On SiC those of a C adatom over a second-layer C, which may not be the measured centre, were 2.01 eV too high (62%). Against 46 measured levels of main-group defects in bulk crystals, placed in the middle of such stacks' channels, HSE06 gave a value for 43, and was 0.13 eV off on average (7% of the gap). That missed our marks, but beat predicting no change between like cases. Against 24 measured levels of transition metals placed likewise, HSE06 was 0.18 eV off on average (13% of the gap). That passed our check. Against 9 measured levels in insulators, which are less surely assigned, HSE06 gave a value for 7, and was 0.54 eV off on average (8% of the insulator's calculated gap), mostly too low. That missed our marks, but beat predicting no change between like cases. Against 36 measured valence offsets at insulators, HSE06 was 0.73 eV off on average (36% of their size), mostly too low. That missed our marks, but beat predicting no change between like cases. HSE06's isotropic hyperfine couplings were a median of 22% from 9 measured ones. That missed our marks, but beat predicting no change between like cases."], "members": [{"member": "5.7 Å into the amorphous SiO₂ from interface 2, amorphous InGaZnO₄ over amorphous SiO₂ (at Si171, which was bonded to four O)", "note": "In HSE06's charge 0 the stack's own anions have bonded to each other (O116–O235), which takes two holes. A level that makes such a bond may be the stack's own, and the search reaches it beside only some defects. A cell of twice the area moves HSE06's energy of charge 0 by +0.19 eV, so the values aren't converged to better than that.", "HSE06": 1.99, "HISS": 2.62, "TASK": 0.42, "r²SCAN": 0.64}, {"member": "1.9 Å into the amorphous SiO₂ from interface 2, amorphous InGaZnO₄ over amorphous SiO₂ (at Si159, which was bonded to four O)", "note": "In HSE06 these two charges are never the lowest together. In HSE06 these atoms have left their sites in the clean stack, by up to 2.6 Å: in charge 0, O123; in charge −1 and −2, Zn246, O123 and O196. The energies and levels of such a charge include that rearrangement. In HSE06's charge 0 the stack's own anions have bonded to each other (O123–O216), which takes two holes. A level that makes such a bond may be the stack's own, and the search reaches it beside only some defects. A cell of twice the area moves HSE06's energy of charge −2 by +0.16 eV, so the values aren't converged to better than that. In a cell of twice the area, charge −2 relaxed to other bonds, which is part of its change there.", "HSE06": 1.93, "HISS": 2.5, "TASK": 0.54, "r²SCAN": 0.76}, {"member": "1.6 Å into the amorphous SiO₂ from interface 2, amorphous InGaZnO₄ over amorphous SiO₂ (at Si146, which was bonded to four O)", "note": "In HSE06 these two charges are never the lowest together. In HSE06 these atoms have left their sites in the clean stack, by up to 2.2 Å: in charge +2, Zn50, O92 and O227; in charge +1 and 0, O92; in charge −1 and −2, Zn246 and Zn50. The energies and levels of such a charge include that rearrangement. In HSE06's charge −1 and −2 the stack has rebonded well beyond the defect, and an atom over 5 Å away has moved by over 1 Å. Its energy and levels include that rearrangement. In HSE06's charge +2 and +1 the stack's own anions have bonded to each other (O81–O92 and O92–O227), which takes two holes. A level that makes such a bond may be the stack's own, and the search reaches it beside only some defects. A cell of twice the area moves HSE06's energy of charge +1 by +0.36 eV, 0 by +0.18 eV and −2 by +0.29 eV, so the values aren't converged to better than that. In HSE06's charge +2 the atoms that have moved or rebonded reach nearly or right across the cell, so that form may need its own periodic images. ", "HSE06": 1.7, "HISS": 1.86, "TASK": 0.76, "r²SCAN": 0.67}], "agreement": {"margin": 0.05, "HISS against HSE06": {"on_each_member's_sign": {"agree": 3, "disagree": 0}, "on_each_pair's_order": {"agree": 3, "disagree": 0}, "mean_difference": 0.453, "mean_absolute_difference_as_percent_of_the_mean_size": 24.2, "mean_absolute_difference_in_changes_between_members_as_percent_of_their_mean_size": 162.1}, "TASK against HSE06": {"on_each_member's_sign": {"agree": 3, "disagree": 0}, "on_each_pair's_order": {"agree": 0, "disagree": 3}, "mean_difference": -1.3, "mean_absolute_difference_as_percent_of_the_mean_size": 69.4, "mean_absolute_difference_in_changes_between_members_as_percent_of_their_mean_size": 217.2}, "r²SCAN against HSE06": {"on_each_member's_sign": {"agree": 3, "disagree": 0}, "on_each_pair's_order": {"agree": 1, "disagree": 1, "too_close_to_tell": 1}, "mean_difference": -1.18, "mean_absolute_difference_as_percent_of_the_mean_size": 63.2, "mean_absolute_difference_in_changes_between_members_as_percent_of_their_mean_size": 110.3}}}, {"quantity": "the level −1/−2, in eV over the valence edge of amorphous InGaZnO₄", "methods_and_checks": ["Plane-wave PAW DFT, with waves that fade out about a cutoff of 510 eV and end at 561, the one k-point (¼, ¼, ¼) and 0.01 eV of Gaussian smearing. The meta-GGA r²SCAN and the screened hybrid HSE06 each relaxed all the atoms, at a fixed lattice. Each cell is a periodic stack of 200 to 350 atoms or so, and a charge's images are corrected for in a model of layered dielectrics. Each charge has the lowest form that a search found near that site with the charge kept at the defect. Where a level lies outside the stack's gap, one of its charges is only metastable, and may lie several eV over a form that gives its carrier to the bands. A layer's band edges are calculated apart, in the same functional on a k-mesh, and lined up by the potential at its inner atoms. They are the bulk material's, and lack a thin layer's confinement, though a monolayer's are those of the lone sheet. A crystal's have r²SCAN's shift from spin–orbit coupling, which nothing else has, and a glass's lie in the tails of its bands. Against 10 measured levels of dangling bonds at Si and SiC under SiO₂, HSE06 was 0.58 eV off on average (28% of the gap). That failed our check, as it did no better between like cases than predicting no change. On Si its +1/0 levels were on average 0.31 eV too low (28%), and its 0/−1 levels 0.13 eV too high (12%). On SiC those of a C adatom over a second-layer C, which may not be the measured centre, were 2.01 eV too high (62%). Against 46 measured levels of main-group defects in bulk crystals, placed in the middle of such stacks' channels, HSE06 gave a value for 43, and was 0.13 eV off on average (7% of the gap). That missed our marks, but beat predicting no change between like cases. Against 24 measured levels of transition metals placed likewise, HSE06 was 0.18 eV off on average (13% of the gap). That passed our check. Against 9 measured levels in insulators, which are less surely assigned, HSE06 gave a value for 7, and was 0.54 eV off on average (8% of the insulator's calculated gap), mostly too low. That missed our marks, but beat predicting no change between like cases. Against 36 measured valence offsets at insulators, HSE06 was 0.73 eV off on average (36% of their size), mostly too low. That missed our marks, but beat predicting no change between like cases. HSE06's isotropic hyperfine couplings were a median of 22% from 9 measured ones. That missed our marks, but beat predicting no change between like cases."], "members": [{"member": "5.7 Å into the amorphous SiO₂ from interface 2, amorphous InGaZnO₄ over amorphous SiO₂ (at Si171, which was bonded to four O)", "note": "In HSE06's charge 0 the stack's own anions have bonded to each other (O116–O235), which takes two holes. A level that makes such a bond may be the stack's own, and the search reaches it beside only some defects. A cell of twice the area moves HSE06's energy of charge 0 by +0.19 eV, so the values aren't converged to better than that.", "HSE06": 2.02, "HISS": 2.39, "TASK": 1.11, "r²SCAN": 1.51}, {"member": "1.9 Å into the amorphous SiO₂ from interface 2, amorphous InGaZnO₄ over amorphous SiO₂ (at Si159, which was bonded to four O)", "note": "In HSE06 these two charges are never the lowest together. In HSE06 these atoms have left their sites in the clean stack, by up to 2.6 Å: in charge 0, O123; in charge −1 and −2, Zn246, O123 and O196. The energies and levels of such a charge include that rearrangement. In HSE06's charge 0 the stack's own anions have bonded to each other (O123–O216), which takes two holes. A level that makes such a bond may be the stack's own, and the search reaches it beside only some defects. A cell of twice the area moves HSE06's energy of charge −2 by +0.16 eV, so the values aren't converged to better than that. In a cell of twice the area, charge −2 relaxed to other bonds, which is part of its change there.", "HSE06": 1.52, "HISS": 1.89, "TASK": 0.68, "r²SCAN": 0.84}, {"member": "1.6 Å into the amorphous SiO₂ from interface 2, amorphous InGaZnO₄ over amorphous SiO₂ (at Si146, which was bonded to four O)", "note": "In HSE06 these two charges are never the lowest together. In HSE06 these atoms have left their sites in the clean stack, by up to 2.2 Å: in charge +2, Zn50, O92 and O227; in charge +1 and 0, O92; in charge −1 and −2, Zn246 and Zn50. The energies and levels of such a charge include that rearrangement. In HSE06's charge −1 and −2 the stack has rebonded well beyond the defect, and an atom over 5 Å away has moved by over 1 Å. Its energy and levels include that rearrangement. In HSE06's charge +2 and +1 the stack's own anions have bonded to each other (O81–O92 and O92–O227), which takes two holes. A level that makes such a bond may be the stack's own, and the search reaches it beside only some defects. A cell of twice the area moves HSE06's energy of charge +1 by +0.36 eV, 0 by +0.18 eV and −2 by +0.29 eV, so the values aren't converged to better than that. In HSE06's charge +2 the atoms that have moved or rebonded reach nearly or right across the cell, so that form may need its own periodic images. ", "HSE06": 0.94, "HISS": 1.52, "TASK": -0.12, "r²SCAN": 0.04}, {"member": "0.9 Å into the amorphous SiO₂ from interface 2, amorphous InGaZnO₄ over amorphous SiO₂ (at Si161, which was bonded to four O)", "note": "In HSE06 these atoms have left their sites in the clean stack, by up to 1.9 Å: in charge −1 and −2, In21. The energies and levels of such a charge include that rearrangement. In charge −2 the atoms ended in different forms in HSE06 and r²SCAN, so part of their difference is one of structure. A cell of twice the area moves HSE06's energy of charge −2 by +0.18 eV, so the values aren't converged to better than that.", "HSE06": 1.13, "HISS": 1.68, "TASK": 0.2}], "agreement": {"margin": 0.05, "HISS against HSE06": {"on_each_member's_sign": {"agree": 4, "disagree": 0}, "on_each_pair's_order": {"agree": 6, "disagree": 0}, "mean_difference": 0.468, "mean_absolute_difference_as_percent_of_the_mean_size": 33.3, "mean_absolute_difference_in_changes_between_members_as_percent_of_their_mean_size": 22.3}, "TASK against HSE06": {"on_each_member's_sign": {"agree": 3, "disagree": 1}, "on_each_pair's_order": {"agree": 6, "disagree": 0}, "mean_difference": -0.935, "mean_absolute_difference_as_percent_of_the_mean_size": 66.7, "mean_absolute_difference_in_changes_between_members_as_percent_of_their_mean_size": 18.7}, "r²SCAN against HSE06": {"on_each_member's_sign": {"agree": 2, "disagree": 0, "too_close_to_tell": 1}, "on_each_pair's_order": {"agree": 3, "disagree": 0}, "mean_difference": -0.697, "mean_absolute_difference_as_percent_of_the_mean_size": 46.7, "mean_absolute_difference_in_changes_between_members_as_percent_of_their_mean_size": 36.1}}}, {"quantity": "the formation energy of charge 0, in eV, with atoms exchanged with their elements", "methods_and_checks": ["Plane-wave PAW DFT, with waves that fade out about a cutoff of 510 eV and end at 561, the one k-point (¼, ¼, ¼) and 0.01 eV of Gaussian smearing. The meta-GGA r²SCAN and the screened hybrid HSE06 each relaxed all the atoms, at a fixed lattice. Each cell is a periodic stack of 200 to 350 atoms or so, and a charge's images are corrected for in a model of layered dielectrics. Each charge has the lowest form that a search found near that site with the charge kept at the defect. Where a level lies outside the stack's gap, one of its charges is only metastable, and may lie several eV over a form that gives its carrier to the bands. A layer's band edges are calculated apart, in the same functional on a k-mesh, and lined up by the potential at its inner atoms. They are the bulk material's, and lack a thin layer's confinement, though a monolayer's are those of the lone sheet. A crystal's have r²SCAN's shift from spin–orbit coupling, which nothing else has, and a glass's lie in the tails of its bands. Against 10 measured levels of dangling bonds at Si and SiC under SiO₂, HSE06 was 0.58 eV off on average (28% of the gap). That failed our check, as it did no better between like cases than predicting no change. On Si its +1/0 levels were on average 0.31 eV too low (28%), and its 0/−1 levels 0.13 eV too high (12%). On SiC those of a C adatom over a second-layer C, which may not be the measured centre, were 2.01 eV too high (62%). Against 46 measured levels of main-group defects in bulk crystals, placed in the middle of such stacks' channels, HSE06 gave a value for 43, and was 0.13 eV off on average (7% of the gap). That missed our marks, but beat predicting no change between like cases. Against 24 measured levels of transition metals placed likewise, HSE06 was 0.18 eV off on average (13% of the gap). That passed our check. Against 9 measured levels in insulators, which are less surely assigned, HSE06 gave a value for 7, and was 0.54 eV off on average (8% of the insulator's calculated gap), mostly too low. That missed our marks, but beat predicting no change between like cases. Against 36 measured valence offsets at insulators, HSE06 was 0.73 eV off on average (36% of their size), mostly too low. That missed our marks, but beat predicting no change between like cases. HSE06's isotropic hyperfine couplings were a median of 22% from 9 measured ones. That missed our marks, but beat predicting no change between like cases."], "members": [{"member": "5.7 Å into the amorphous SiO₂ from interface 2, amorphous InGaZnO₄ over amorphous SiO₂ (at Si171, which was bonded to four O)", "note": "In HSE06's charge 0 the stack's own anions have bonded to each other (O116–O235), which takes two holes. A level that makes such a bond may be the stack's own, and the search reaches it beside only some defects. A cell of twice the area moves HSE06's energy of charge 0 by +0.19 eV, so the values aren't converged to better than that.", "HSE06": 8.58, "HISS": 8.99, "r²SCAN": 8.67}, {"member": "1.9 Å into the amorphous SiO₂ from interface 2, amorphous InGaZnO₄ over amorphous SiO₂ (at Si159, which was bonded to four O)", "note": "In HSE06 these atoms have left their sites in the clean stack, by up to 2.6 Å: in charge 0, O123; in charge −1 and −2, Zn246, O123 and O196. The energies and levels of such a charge include that rearrangement. In HSE06's charge 0 the stack's own anions have bonded to each other (O123–O216), which takes two holes. A level that makes such a bond may be the stack's own, and the search reaches it beside only some defects. A cell of twice the area moves HSE06's energy of charge −2 by +0.16 eV, so the values aren't converged to better than that. In a cell of twice the area, charge −2 relaxed to other bonds, which is part of its change there.", "HSE06": 7.31, "HISS": 7.69, "r²SCAN": 7.41}, {"member": "1.6 Å into the amorphous SiO₂ from interface 2, amorphous InGaZnO₄ over amorphous SiO₂ (at Si146, which was bonded to four O)", "note": "In HSE06 these atoms have left their sites in the clean stack, by up to 2.2 Å: in charge +2, Zn50, O92 and O227; in charge +1 and 0, O92; in charge −1 and −2, Zn246 and Zn50. The energies and levels of such a charge include that rearrangement. In HSE06's charge −1 and −2 the stack has rebonded well beyond the defect, and an atom over 5 Å away has moved by over 1 Å. Its energy and levels include that rearrangement. In HSE06's charge +2 and +1 the stack's own anions have bonded to each other (O81–O92 and O92–O227), which takes two holes. A level that makes such a bond may be the stack's own, and the search reaches it beside only some defects. A cell of twice the area moves HSE06's energy of charge +1 by +0.36 eV, 0 by +0.18 eV and −2 by +0.29 eV, so the values aren't converged to better than that. In HSE06's charge +2 the atoms that have moved or rebonded reach nearly or right across the cell, so that form may need its own periodic images. ", "HSE06": 7.28, "HISS": 7.66, "r²SCAN": 7.54}], "agreement": {"margin": 0.05, "all methods": {"on_each_member's_sign": {"agree": 3, "disagree": 0}, "on_each_pair's_order": {"agree": 2, "disagree": 0, "too_close_to_tell": 1}}, "HISS against HSE06": {"on_each_member's_sign": {"agree": 3, "disagree": 0}, "on_each_pair's_order": {"agree": 2, "disagree": 0, "too_close_to_tell": 1}, "mean_difference": 0.39, "mean_absolute_difference_as_percent_of_the_mean_size": 5.0, "mean_absolute_difference_in_changes_between_members_as_percent_of_their_mean_size": 2.3}, "r²SCAN against HSE06": {"on_each_member's_sign": {"agree": 3, "disagree": 0}, "on_each_pair's_order": {"agree": 2, "disagree": 0, "too_close_to_tell": 1}, "mean_difference": 0.15, "mean_absolute_difference_as_percent_of_the_mean_size": 1.9, "mean_absolute_difference_in_changes_between_members_as_percent_of_their_mean_size": 13.1}}}, {"quantity": "the formation energy of charge −1, in eV, with atoms exchanged with their elements and the Fermi level at the valence edge of amorphous InGaZnO₄", "methods_and_checks": ["Plane-wave PAW DFT, with waves that fade out about a cutoff of 510 eV and end at 561, the one k-point (¼, ¼, ¼) and 0.01 eV of Gaussian smearing. The meta-GGA r²SCAN and the screened hybrid HSE06 each relaxed all the atoms, at a fixed lattice. Each cell is a periodic stack of 200 to 350 atoms or so, and a charge's images are corrected for in a model of layered dielectrics. Each charge has the lowest form that a search found near that site with the charge kept at the defect. Where a level lies outside the stack's gap, one of its charges is only metastable, and may lie several eV over a form that gives its carrier to the bands. A layer's band edges are calculated apart, in the same functional on a k-mesh, and lined up by the potential at its inner atoms. They are the bulk material's, and lack a thin layer's confinement, though a monolayer's are those of the lone sheet. A crystal's have r²SCAN's shift from spin–orbit coupling, which nothing else has, and a glass's lie in the tails of its bands. Against 10 measured levels of dangling bonds at Si and SiC under SiO₂, HSE06 was 0.58 eV off on average (28% of the gap). That failed our check, as it did no better between like cases than predicting no change. On Si its +1/0 levels were on average 0.31 eV too low (28%), and its 0/−1 levels 0.13 eV too high (12%). On SiC those of a C adatom over a second-layer C, which may not be the measured centre, were 2.01 eV too high (62%). Against 46 measured levels of main-group defects in bulk crystals, placed in the middle of such stacks' channels, HSE06 gave a value for 43, and was 0.13 eV off on average (7% of the gap). That missed our marks, but beat predicting no change between like cases. Against 24 measured levels of transition metals placed likewise, HSE06 was 0.18 eV off on average (13% of the gap). That passed our check. Against 9 measured levels in insulators, which are less surely assigned, HSE06 gave a value for 7, and was 0.54 eV off on average (8% of the insulator's calculated gap), mostly too low. That missed our marks, but beat predicting no change between like cases. Against 36 measured valence offsets at insulators, HSE06 was 0.73 eV off on average (36% of their size), mostly too low. That missed our marks, but beat predicting no change between like cases. HSE06's isotropic hyperfine couplings were a median of 22% from 9 measured ones. That missed our marks, but beat predicting no change between like cases."], "members": [{"member": "5.7 Å into the amorphous SiO₂ from interface 2, amorphous InGaZnO₄ over amorphous SiO₂ (at Si171, which was bonded to four O)", "note": "In HSE06's charge 0 the stack's own anions have bonded to each other (O116–O235), which takes two holes. A level that makes such a bond may be the stack's own, and the search reaches it beside only some defects. A cell of twice the area moves HSE06's energy of charge 0 by +0.19 eV, so the values aren't converged to better than that.", "HSE06": 10.57, "HISS": 11.61, "r²SCAN": 9.3}, {"member": "1.9 Å into the amorphous SiO₂ from interface 2, amorphous InGaZnO₄ over amorphous SiO₂ (at Si159, which was bonded to four O)", "note": "In HSE06 these atoms have left their sites in the clean stack, by up to 2.6 Å: in charge 0, O123; in charge −1 and −2, Zn246, O123 and O196. The energies and levels of such a charge include that rearrangement. In HSE06's charge 0 the stack's own anions have bonded to each other (O123–O216), which takes two holes. A level that makes such a bond may be the stack's own, and the search reaches it beside only some defects. A cell of twice the area moves HSE06's energy of charge −2 by +0.16 eV, so the values aren't converged to better than that. In a cell of twice the area, charge −2 relaxed to other bonds, which is part of its change there.", "HSE06": 9.24, "HISS": 10.19, "r²SCAN": 8.17}, {"member": "1.6 Å into the amorphous SiO₂ from interface 2, amorphous InGaZnO₄ over amorphous SiO₂ (at Si146, which was bonded to four O)", "note": "In HSE06 these atoms have left their sites in the clean stack, by up to 2.2 Å: in charge +2, Zn50, O92 and O227; in charge +1 and 0, O92; in charge −1 and −2, Zn246 and Zn50. The energies and levels of such a charge include that rearrangement. In HSE06's charge −1 and −2 the stack has rebonded well beyond the defect, and an atom over 5 Å away has moved by over 1 Å. Its energy and levels include that rearrangement. In HSE06's charge +2 and +1 the stack's own anions have bonded to each other (O81–O92 and O92–O227), which takes two holes. A level that makes such a bond may be the stack's own, and the search reaches it beside only some defects. A cell of twice the area moves HSE06's energy of charge +1 by +0.36 eV, 0 by +0.18 eV and −2 by +0.29 eV, so the values aren't converged to better than that. In HSE06's charge +2 the atoms that have moved or rebonded reach nearly or right across the cell, so that form may need its own periodic images. ", "HSE06": 8.98, "HISS": 9.51, "r²SCAN": 8.21}, {"member": "0.9 Å into the amorphous SiO₂ from interface 2, amorphous InGaZnO₄ over amorphous SiO₂ (at Si161, which was bonded to four O)", "note": "In HSE06 these atoms have left their sites in the clean stack, by up to 1.9 Å: in charge −1 and −2, In21. The energies and levels of such a charge include that rearrangement. In charge −2 the atoms ended in different forms in HSE06 and r²SCAN, so part of their difference is one of structure. A cell of twice the area moves HSE06's energy of charge −2 by +0.18 eV, so the values aren't converged to better than that.", "HSE06": 8.59, "HISS": 9.26}], "agreement": {"margin": 0.05, "all methods": {"on_each_member's_sign": {"agree": 4, "disagree": 0}, "on_each_pair's_order": {"agree": 5, "disagree": 0, "too_close_to_tell": 1}}, "HISS against HSE06": {"on_each_member's_sign": {"agree": 4, "disagree": 0}, "on_each_pair's_order": {"agree": 6, "disagree": 0}, "mean_difference": 0.797, "mean_absolute_difference_as_percent_of_the_mean_size": 8.5, "mean_absolute_difference_in_changes_between_members_as_percent_of_their_mean_size": 29.2}, "r²SCAN against HSE06": {"on_each_member's_sign": {"agree": 3, "disagree": 0}, "on_each_pair's_order": {"agree": 2, "disagree": 0, "too_close_to_tell": 1}, "mean_difference": -1.04, "mean_absolute_difference_as_percent_of_the_mean_size": 10.8, "mean_absolute_difference_in_changes_between_members_as_percent_of_their_mean_size": 31.4}}}, {"quantity": "the formation energy of charge −2, in eV, with atoms exchanged with their elements and the Fermi level at the valence edge of amorphous InGaZnO₄", "methods_and_checks": ["Plane-wave PAW DFT, with waves that fade out about a cutoff of 510 eV and end at 561, the one k-point (¼, ¼, ¼) and 0.01 eV of Gaussian smearing. The meta-GGA r²SCAN and the screened hybrid HSE06 each relaxed all the atoms, at a fixed lattice. Each cell is a periodic stack of 200 to 350 atoms or so, and a charge's images are corrected for in a model of layered dielectrics. Each charge has the lowest form that a search found near that site with the charge kept at the defect. Where a level lies outside the stack's gap, one of its charges is only metastable, and may lie several eV over a form that gives its carrier to the bands. A layer's band edges are calculated apart, in the same functional on a k-mesh, and lined up by the potential at its inner atoms. They are the bulk material's, and lack a thin layer's confinement, though a monolayer's are those of the lone sheet. A crystal's have r²SCAN's shift from spin–orbit coupling, which nothing else has, and a glass's lie in the tails of its bands. Against 10 measured levels of dangling bonds at Si and SiC under SiO₂, HSE06 was 0.58 eV off on average (28% of the gap). That failed our check, as it did no better between like cases than predicting no change. On Si its +1/0 levels were on average 0.31 eV too low (28%), and its 0/−1 levels 0.13 eV too high (12%). On SiC those of a C adatom over a second-layer C, which may not be the measured centre, were 2.01 eV too high (62%). Against 46 measured levels of main-group defects in bulk crystals, placed in the middle of such stacks' channels, HSE06 gave a value for 43, and was 0.13 eV off on average (7% of the gap). That missed our marks, but beat predicting no change between like cases. Against 24 measured levels of transition metals placed likewise, HSE06 was 0.18 eV off on average (13% of the gap). That passed our check. Against 9 measured levels in insulators, which are less surely assigned, HSE06 gave a value for 7, and was 0.54 eV off on average (8% of the insulator's calculated gap), mostly too low. That missed our marks, but beat predicting no change between like cases. Against 36 measured valence offsets at insulators, HSE06 was 0.73 eV off on average (36% of their size), mostly too low. That missed our marks, but beat predicting no change between like cases. HSE06's isotropic hyperfine couplings were a median of 22% from 9 measured ones. That missed our marks, but beat predicting no change between like cases."], "members": [{"member": "5.7 Å into the amorphous SiO₂ from interface 2, amorphous InGaZnO₄ over amorphous SiO₂ (at Si171, which was bonded to four O)", "note": "In HSE06's charge 0 the stack's own anions have bonded to each other (O116–O235), which takes two holes. A level that makes such a bond may be the stack's own, and the search reaches it beside only some defects. A cell of twice the area moves HSE06's energy of charge 0 by +0.19 eV, so the values aren't converged to better than that.", "HSE06": 12.58, "HISS": 14.0, "r²SCAN": 10.81}, {"member": "1.9 Å into the amorphous SiO₂ from interface 2, amorphous InGaZnO₄ over amorphous SiO₂ (at Si159, which was bonded to four O)", "note": "In HSE06 these atoms have left their sites in the clean stack, by up to 2.6 Å: in charge 0, O123; in charge −1 and −2, Zn246, O123 and O196. The energies and levels of such a charge include that rearrangement. In HSE06's charge 0 the stack's own anions have bonded to each other (O123–O216), which takes two holes. A level that makes such a bond may be the stack's own, and the search reaches it beside only some defects. A cell of twice the area moves HSE06's energy of charge −2 by +0.16 eV, so the values aren't converged to better than that. In a cell of twice the area, charge −2 relaxed to other bonds, which is part of its change there.", "HSE06": 10.75, "HISS": 12.09, "r²SCAN": 9.01}, {"member": "1.6 Å into the amorphous SiO₂ from interface 2, amorphous InGaZnO₄ over amorphous SiO₂ (at Si146, which was bonded to four O)", "note": "In HSE06 these atoms have left their sites in the clean stack, by up to 2.2 Å: in charge +2, Zn50, O92 and O227; in charge +1 and 0, O92; in charge −1 and −2, Zn246 and Zn50. The energies and levels of such a charge include that rearrangement. In HSE06's charge −1 and −2 the stack has rebonded well beyond the defect, and an atom over 5 Å away has moved by over 1 Å. Its energy and levels include that rearrangement. In HSE06's charge +2 and +1 the stack's own anions have bonded to each other (O81–O92 and O92–O227), which takes two holes. A level that makes such a bond may be the stack's own, and the search reaches it beside only some defects. A cell of twice the area moves HSE06's energy of charge +1 by +0.36 eV, 0 by +0.18 eV and −2 by +0.29 eV, so the values aren't converged to better than that. In HSE06's charge +2 the atoms that have moved or rebonded reach nearly or right across the cell, so that form may need its own periodic images. ", "HSE06": 9.92, "HISS": 11.04, "r²SCAN": 8.26}, {"member": "0.9 Å into the amorphous SiO₂ from interface 2, amorphous InGaZnO₄ over amorphous SiO₂ (at Si161, which was bonded to four O)", "note": "In HSE06 these atoms have left their sites in the clean stack, by up to 1.9 Å: in charge −1 and −2, In21. The energies and levels of such a charge include that rearrangement. In charge −2 the atoms ended in different forms in HSE06 and r²SCAN, so part of their difference is one of structure. A cell of twice the area moves HSE06's energy of charge −2 by +0.18 eV, so the values aren't converged to better than that.", "HSE06": 9.72, "HISS": 10.94, "r²SCAN": 8.18}], "agreement": {"margin": 0.05, "all methods": {"on_each_member's_sign": {"agree": 4, "disagree": 0}, "on_each_pair's_order": {"agree": 6, "disagree": 0}}, "HISS against HSE06": {"on_each_member's_sign": {"agree": 4, "disagree": 0}, "on_each_pair's_order": {"agree": 6, "disagree": 0}, "mean_difference": 1.27, "mean_absolute_difference_as_percent_of_the_mean_size": 11.9, "mean_absolute_difference_in_changes_between_members_as_percent_of_their_mean_size": 10.8}, "r²SCAN against HSE06": {"on_each_member's_sign": {"agree": 4, "disagree": 0}, "on_each_pair's_order": {"agree": 6, "disagree": 0}, "mean_difference": -1.68, "mean_absolute_difference_as_percent_of_the_mean_size": 15.6, "mean_absolute_difference_in_changes_between_members_as_percent_of_their_mean_size": 8.2}}}]}